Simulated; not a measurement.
{"formula": "Ac2NiNpO8", "space_group": "P-1", "property": "band gap", "method": {"name": "HSE06, without phonons or spin–orbit coupling, but for the values that name the coupling", "program": "dft", "known_error": "In our tests on 44 magnetic insulators of 3d metals, HSE06 missed the measured gap, mostly an edge of absorption, by 0.7 eV on average, and was usually too wide."}, "notes": ["The least direct gap is taken within one spin.", "HSE06's band edges were sought on its k-mesh, at points where the ground state's bands lie at or near their edges, and where its own levels pointed to a narrower gap. So a place that symmetry doesn't fix is usually taken from those bands, and is only rough.", "That is with the moments along c, and is only an estimate, since a magnet's band edges may be other states in the two methods.", "Coordinates of k are in the reciprocal axes of the conventional cell.", "The remaining notes are on the crystal's structure and ground state.", "r²SCAN+U can choose the wrong magnetic order, or give one to a crystal that really has none."], "caution": "The crystal's structure or ground state is in some doubt; see the notes after the results.", "structure": {"cell": {"a": 4.483, "b": 5.403, "c": 7.739, "alpha": 77.89, "beta": 83.07, "gamma": 80.27}, "sites": [["Ni", "1a", 0, 0, 0], ["Ac", "2i", 0.4395, 0.4232, 0.7714], ["Np", "1b", 0, 0, 0.5], ["O", "2i", 0.0106, 0.1538, 0.7547], ["O", "2i", 0.1055, 0.2875, 0.3338], ["O", "2i", 0.2967, 0.7516, 0.9575], ["O", "2i", 0.3981, 0.7839, 0.4936]], "relaxed_in": "r²SCAN+U (U = 2.4 eV on Ni)", "starting_structure": "a calculated one from the Alexandria database"}, "values": {"band_gap_eV": 2.46, "gap_type": "between opposite spins", "valence_top_at": "near k = (0.07, 0.44, 0.3)", "conduction_bottom_at": "zone-boundary point k = (0.5, 0.5, 0.5)", "least_direct_gap_eV": 2.55, "least_direct_gap_at": "near k = (0.05, 0.44, 0.33)", "band_gap_with_spin_orbit_eV": 2.36, "sizes_of_the_largest_moments_within_atomic_spheres_μB": {"Ni": 0.82}}, "ground_state": {"method": "r²SCAN+U", "program": "dft", "energy_above_hull_meV_per_atom": 98, "band_gap_eV": 0.92, "band_gap_with_spin_orbit_eV": 0.82, "magnetic_order": "ferromagnetic", "kind_of_order_is_decided_in_this_method": false}, "notes_on_the_results": {"notes": ["The valence top is in the minority spin, and the conduction bottom in the other.", "The gap with spin–orbit coupling is HSE06's, less the 0.10 eV that the coupling takes from the gap in r²SCAN+U on this structure.", "The remaining notes are on the crystal's structure and ground state.", "The magnetic order is undecided, since the lowest states are too close to rank with confidence."]}, "run_times": {"this_property": ["HSE06 single point with band energies (12 atoms, 60 k-points, bands at 9 k-points, spin-polarised): 8.9 min on 32 vCPUs (AMD EPYC)."]}}